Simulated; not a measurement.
{"formula": "LiBiF6", "space_group": "R-3", "property": "surface energy and band edges", "of": {"face": "(1 0 -1 4)", "termination": "half a plane of F, with half a plane of F at 0.75 Å and LiBiF2 at 1.75 Å beneath it as cut"}, "method": {"name": "r²SCAN on a slab, with HSE06 for the band edges that are marked so", "program": "dft", "known_error": "In our tests on ten faces, ionisation energies were on average 0.4 eV off in HSE06 and 0.8 in r²SCAN, and up to 1.1 and 1.7 too low (MgO), and seven faces' affinities 0.3 and 0.4 eV off on average, and up to 0.9 and 1.2; the surface energy is untested."}, "notes": ["The band edges are the crystal's own, and leave out the face's states in the gap.", "The cut isn't flat, but goes round some atoms.", "The cut breaks 10.4 Li–F (2.01 Å) bonds per nm², for the two new faces together.", "The slab is bare and stoichiometric. A learned potential (PET-OMat) chose its cut and starting positions, from which r²SCAN relaxed it, with its middle held. A reconstruction may have been missed.", "The remaining notes are on the crystal's structure and ground state.", "The gap of a halide in r²SCAN is typically 25 to 35% too narrow, by our tests."], "values": {"surface_energy_J_per_m2": 0.25, "ionisation_energy_eV": 11.13, "electron_affinity_eV": 7.4, "ionisation_energy_hse06_eV": 12.33, "electron_affinity_hse06_eV": 7.15, "gap_at_face_eV": 3.11, "filled_surface_states_above_valence_top_eV": 0.63, "tensile_surface_stress_averaged_over_directions_N_per_m": 0.2, "outer_atoms_move_out_from_slab_middle_A": {"F": 0.07}}, "structure": {"cell": {"a": 5.113, "c": 14.006}, "sites": [["Li", "3a", 0, 0, 0], ["Bi", "3b", 0, 0, 0.5], ["F", "18f", 0.0001, 0.3627, 0.7505]], "relaxed_in": "r²SCAN", "starting_structure": "a calculated one from the Materials Project", "slab": {"atoms": 48, "thickness_A": 16.5, "surface_cell": {"a": 5.11, "b": 7.53, "gamma": 90.0}}}, "ground_state": {"method": "r²SCAN", "program": "dft", "energy_above_hull_meV_per_atom": 0, "magnetic_order": "none"}, "notes_on_the_results": {"notes": ["The values leave out spin–orbit coupling, which takes the crystal's gap from 3.73 to 3.77 eV, and can move both band edges."]}, "run_times": {"this_property": ["The learned potential PET-OMat, first guess at the structure, which DFT may not use (8 atoms): 7 s on 4 vCPUs (AMD EPYC).", "The learned potential PET-OMat, screening and relaxations of candidate slabs, 3 runs (at most 128 atoms): from 67 s (1 face) to 7.9 min (14 faces) on 16 vCPUs (AMD EPYC), summing to 10 min.", "r²SCAN relaxation in a fixed cell, 6 runs (cell with vacuum): from 13 s (24 atoms, 12 k-points, 6 steps) to 35 s (80 atoms, 8 k-points, 4 steps) on 16 vCPUs (AMD EPYC), summing to 2.3 min.", "r²SCAN single point, 6 runs: from 8 s (8 atoms, 112 k-points) to 26 s (24 atoms, 16 k-points, cell with vacuum) on 4 vCPUs (AMD EPYC), summing to 96 s.", "r²SCAN single point, 6 runs (cell with vacuum): from 10 s (32 atoms, 12 k-points) to 30 s (80 atoms, 12 k-points) on 16 vCPUs (AMD EPYC), summing to 99 s.", "r²SCAN single point with band energies, 3 runs (cell with vacuum): from 29 s (40 atoms, 16 k-points, bands at 38 k-points) to 72 s (80 atoms, 12 k-points, bands at 29 k-points) on 16 vCPUs (AMD EPYC), summing to 2.2 min.", "r²SCAN single point with band energies (8 atoms, 4×4×4 k-mesh, bands at 1 k-point): 5 s on 4 vCPUs (AMD EPYC).", "HSE06 single point with band energies (8 atoms, 4×4×4 k-mesh, bands at 1 k-point): 8 s on 16 vCPUs (AMD EPYC).", "HSE06 single point, 3 runs (cell with vacuum): from 28 s (24 atoms, 9 k-points) to 48 s (48 atoms, 6 k-points) on 16 vCPUs (AMD EPYC), summing to 1.9 min.", "Together these used 5.1 vCPU-hours.", "These runs were for 3 cuts of its faces together."]}}